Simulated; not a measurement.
{"formula": "Nb2Co3Ru3", "space_group": "Pmmm", "property": "Bader charges", "method": {"name": "r²SCAN, with Bader's analysis of the density", "program": "our DFT code", "known_error": "In our tests on over 100 crystals, our DFT code's and VASP's mean charges of an element differed by 0.01 e in the median, and by about 0.3 e at most, in perchlorates, where our DFT code's match a calculation with all the electrons."}, "notes": ["Sites are numbered by element in the order of the structure's list, and are given only where an element's atoms differ by 0.05 e or more.", "A Bader charge is not an oxidation state: in a salt it's usually smaller, and in an alloy it also counts how the atoms share the space.", "Our own script averages the atoms' charges, and gives any maximum of the density on a bond between two like atoms of a non-metal or metalloid to those atoms.", "Electrons between the atoms, as in an electride, count as an atom's unless the density has a maximum there.", "The remaining notes are on the crystal's structure and ground state.", "r²SCAN puts the magnetic metals Cr, Fe and Co too low in energy beside many of their compounds, so one that has been made can seem unstable, most of all where that element is among its competing phases.", "r²SCAN can give a metal moments that are too large, or that the real one lacks, and can choose the wrong order."], "values": {"mean_charges_e": {"Nb": 1.25, "Co": -0.21, "Ru": -0.62}, "charges_of_unlike_sites_e": {"Ru1": -0.6, "Ru2": -0.72, "Ru3": -0.54}, "mean_basin_volumes_Å3": {"Nb": 12.2, "Co": 12.0, "Ru": 15.9}}, "structure": {"cell": {"a": 3.739, "b": 3.842, "c": 7.522}, "sites": [["Nb", "2q", 0, 0, 0.2497], ["Co", "1b", 0.5, 0, 0], ["Co", "2t", 0.5, 0.5, 0.2456], ["Ru", "1d", 0.5, 0, 0.5], ["Ru", "1e", 0, 0.5, 0], ["Ru", "1g", 0, 0.5, 0.5]], "relaxed_in": "r²SCAN", "starting_structure": "a calculated one from the Alexandria database"}, "ground_state": {"method": "r²SCAN", "program": "our DFT code", "energy_above_hull_meV_per_atom": 89, "magnetic_order": "antiferromagnetic"}, "run_times": {"this_property": ["Our DFT code, r²SCAN single point with Bader charges (16 atoms, 400 k-points, spin-polarised): 47 s on 16 vCPUs (AMD EPYC)."]}}